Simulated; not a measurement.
{"material": "K on Ga₂AsSb(001)", "family": "semiconductors under one contact", "design": {"semiconductor": "Ga2AsSb", "face": "(001)", "contact": "K"}, "name": "K on Ga₂AsSb(001)", "semiconductor": "Ga2AsSb", "semiconductor_face": "(001)", "contact": "K", "contact_structure": "bcc", "contact_space_group": "Im-3m", "spin": "none, so any magnetic order is left out", "terminating_element": null, "segregated_element": null, "method": "Periodic cells of alternating semiconductor and contact, each with two interfaces and its own orientation of the contact, which takes the strain. The learned potential PET-MAD chose each cell's endings and arrangement. Our DFT code then relaxed all but the semiconductor's middle in r²SCAN (PAW, 480 eV). A barrier joins r²SCAN's Fermi level to the bulk's HSE06 band edges through the electrostatic potential in that middle, with spin–orbit coupling in the valence edge. It and the interface energy are means of the cell's two interfaces. The interface energy is against the bulk semiconductor and the strained contact, whose strain energy is the learned potential's, at the chemical potentials given, which are in the middle of any range that is left free, and against the pure element for any added atoms. That with no reservoir has each cell at the potentials that favour it least, of those that the two crystals allow with the difference between the two mixed elements held as given. A relaxation has settled once its forces are under 0.12 eV/Å and the next step promises under 0.03 eV, or once they are under 0.35 eV/Å and two steps have gained under 0.03 eV.", "check_against_measurements": {"summary": "The calculated electron barriers were compared with 84 published values, for cleanly laid metals and a few silicides on 16 semiconductors, and their difference between two semiconductors under one contact was 0.42 eV off (root mean square), or 0.38 eV without two partly finished cases. Diamond, SiC, GaN and ZnO were then set aside, as their barriers had been 0.6 to 1.2 eV off in separate checks of changing the contact, and on the other eleven it was 0.30 eV off, against 0.58 eV for predicting none, with barriers that were 0.16 eV too low on average, and nearly 0.4 eV on ZnS, ZnTe and CdTe. The difference between two contacts on one III–V crystal was worse than predicting none, and so was that between two nitrides or other such compounds on Si or Ge. On Ge, counting a later comparison, six of the seven contacts that were calculated under 0.35 eV measure 0.49 to 0.60. The ordered alloys, InAs, GaSb, AlSb, AlP, BP, BAs, BeTe, CdSe, the polar faces of CdS, compound contacts on any of these but Si and Ge, hole barriers, interface energies and the effect of changing the face are unchecked.", "properties": {"electron barrier": {"bar": "missed, with an error in a change of 0.42 eV, against a bar of 0.40 and 1.50 for predicting no change, once two partly finished cases are counted", "least_change_taken_as_resolved": "0.45 eV"}}, "failed": {"a barrier's change between two contacts on one III–V crystal": "an error in a change of 0.22 eV, against a bar of 0.40 and 0.17 for predicting no change", "a barrier's change between two nitrides or other such compounds on Si or Ge": "an error in a change of 0.36 eV, against a bar of 0.40 and 0.26 for predicting no change"}}, "notes": ["arsenic's chemical potential is against its layers as r²SCAN relaxed them, which lie much further apart than in grey arsenic", "every interface is clean and at 0 K; the search lets the outer 3 to 4 Å of each crystal mix, which for a reactive metal can take up most or all of the contact, as that may be only 11 Å thick", "the search is short and can miss the lowest arrangement, and the barriers have no image lowering or band bending", "the k-mesh is shifted to leave out the zone's centre, so states at a band's very edge aren't sampled; a negative barrier means that the Fermi level lies in the band, and its size is rough", "VASP supplied the band edges' small steps from the k-mesh to the true extrema, and the spin–orbit shift", "the two mixed elements' chemical potentials differ as the energies of formation of GaAs and GaSb do, or as nearly as the contact allows", "Ga₂AsSb is an ordered crystal, which stands for the alloy with equal parts", "a parent compound's calculated gap is 0.2 to 0.4 eV too narrow, so this crystal's is probably narrower than the real alloy's"], "caution": "Some of these results are doubtful; see the notes after them.", "electron_barrier_eV": -0.21, "hole_barrier_eV": 0.62, "hse06_band_gap_eV": 0.41, "interface_energy_J_per_m2": -0.73, "interface_energy_with_no_reservoir_J_per_m2": -0.57, "values_are": "means over the cells", "cells_without_a_result": 0, "barrier_standard_error_eV": 0.14, "barrier_standard_error_is": "from the 0.14 eV by which such a contact's cells usually scatter", "chemical_potentials_against_the_elements_eV": {"Ga": -0.2, "As": -0.63, "Sb": -0.2, "K": 0.0}, "cells": [{"contact_face": "(211)", "contact_strains_percent": [6.4, -6.2], "area_angstrom2": 69.7, "formula": "As17Ga32K15Sb22", "electron_barrier_eV": -0.21, "hole_barrier_eV": 0.62, "interface_energy_J_per_m2": -0.73, "rough_electron_barriers_at_the_semiconductors_upper_and_lower_faces_from_the_field_in_its_middle_eV": [-0.08, -0.34], "k_mesh": [4, 4, 1], "largest_force_eV_per_angstrom": 0.048, "relaxation_settled": true, "thickest_mixed_layer_angstrom": 4.3, "contact_atoms": 15, "contact_atoms_over_3.6_angstrom_from_the_semiconductors": 3, "structure_from_the_learned_potential": {"lattice_angstrom": [[-8.351, 0.0, 0.0], [-4.176, -8.351, 0.0], [-7.202, -3.034, 39.208]], "species": ["Sb", "K", "As", "K", "K", "K", "Sb", "Sb", "Sb", "Sb", "Ga", "Ga", "Ga", "Ga", "As", "As", "As", "As", "Ga", "Ga", "Ga", "Ga", "Sb", "Sb", "Sb", "Sb", "Ga", "Ga", "Ga", "Ga", "As", "As", "As", "As", "Ga", "Ga", "Ga", "Ga", "Sb", "Sb", "Sb", "Sb", "Ga", "Ga", "Ga", "Ga", "As", "As", "As", "As", "Ga", "Ga", "Ga", "Ga", "Sb", "Sb", "Sb", "Sb", "Ga", "Ga", "Ga", "Ga", "As", "As", "As", "As", "Ga", "Ga", "Ga", "Ga", "Sb", "Sb", "Sb", "Sb", "K", "K", "K", "K", "Sb", "K", "K", "K", "K", "K", "K", "K"], "cartesian_positions_angstrom": [[-8.406, -5.512, -15.549], [-2.375, 0.571, -13.047], [-4.186, -2.1, -12.763], [-6.798, -3.952, -12.76], [-10.517, -4.775, -12.299], [-6.239, -0.072, -11.166], [-7.765, -6.21, -10.219], [-4.828, -6.261, -10.313], [-3.484, -2.106, -10.248], [-8.914, -2.095, -10.323], [-4.181, -4.23, -8.709], [-8.334, -4.12, -8.656], [-8.175, -8.298, -8.635], [-4.362, -8.355, -8.659], [-10.442, -4.263, -7.315], [-6.243, -4.06, -7.296], [-10.444, -8.346, -7.441], [-2.086, -0.013, -7.115], [-10.44, -6.314, -5.926], [-6.263, -6.174, -5.887], [-6.258, -2.016, -5.916], [-2.092, -2.176, -5.878], [-8.351, -6.264, -4.326], [-4.176, -6.264, -4.326], [-4.176, -2.088, -4.326], [-8.351, -2.088, -4.326], [-8.351, -4.176, -2.748], [-4.176, -4.176, -2.748], [-4.176, 0.0, -2.748], [0.0, 0.0, -2.748], [-10.439, -4.176, -1.374], [-6.264, -4.176, -1.374], [-10.439, -8.351, -1.374], [-2.088, 0.0, -1.374], [-10.439, -6.264, 0.0], [-6.264, -6.264, 0.0], [-6.264, -2.088, 0.0], [-2.088, -2.088, 0.0], [-8.351, -6.264, 1.579], [-4.176, -6.264, 1.579], [-4.176, -2.088, 1.579], [-8.351, -2.088, 1.579], [-8.351, -4.176, 3.158], [-4.176, -4.176, 3.158], [-4.176, 0.0, 3.158], [0.0, 0.0, 3.158], [-10.439, -4.176, 4.531], [-6.264, -4.176, 4.531], [-10.439, -8.351, 4.531], [-2.088, 0.0, 4.531], [-10.441, -6.282, 5.91], [-6.264, -6.282, 5.912], [-6.267, -2.069, 5.901], [-2.087, -2.068, 5.9], [-4.177, -2.026, 7.48], [-8.354, -2.037, 7.491], [-4.176, -6.329, 7.507], [-8.354, -6.324, 7.504], [-4.172, -4.165, 8.93], [-8.355, -4.174, 8.952], [-8.35, -8.364, 9.195], [-8.352, -0.02, 9.202], [-6.252, -4.171, 10.255], [-2.101, -4.164, 10.272], [-6.258, -0.023, 10.654], [-2.094, -0.035, 10.652], [-6.257, -6.105, 11.758], [-10.446, -6.088, 11.786], [-6.26, -2.297, 11.846], [-2.105, -2.291, 11.875], [-8.326, -5.64, 13.346], [-4.201, -5.717, 13.431], [-8.345, -2.724, 13.499], [-4.193, -2.8, 13.519], [-10.265, -8.328, 14.602], [-2.333, -0.052, 14.965], [-10.348, -4.56, 15.96], [-6.44, -4.716, 16.196], [-8.626, -7.181, 17.778], [-7.448, -0.66, 18.309], [-10.389, -5.111, 19.884], [-3.882, -1.156, 20.333], [-6.567, -6.1, 20.6], [-12.411, -9.277, 22.604], [-12.819, -3.367, 23.948], [-9.231, -5.789, 23.921]]}, "structure_relaxed_in_r2scan": {"lattice_angstrom": [[-8.351, 0.0, 0.0], [-4.176, -8.351, 0.0], [-7.225, -3.064, 39.212]], "species": ["Sb", "K", "As", "K", "K", "K", "Sb", "Sb", "Sb", "Sb", "Ga", "Ga", "Ga", "Ga", "As", "As", "As", "As", "Ga", "Ga", "Ga", "Ga", "Sb", "Sb", "Sb", "Sb", "Ga", "Ga", "Ga", "Ga", "As", "As", "As", "As", "Ga", "Ga", "Ga", "Ga", "Sb", "Sb", "Sb", "Sb", "Ga", "Ga", "Ga", "Ga", "As", "As", "As", "As", "Ga", "Ga", "Ga", "Ga", "Sb", "Sb", "Sb", "Sb", "Ga", "Ga", "Ga", "Ga", "As", "As", "As", "As", "Ga", "Ga", "Ga", "Ga", "Sb", "Sb", "Sb", "Sb", "K", "K", "K", "K", "Sb", "K", "K", "K", "K", "K", "K", "K"], "cartesian_positions_angstrom": [[-8.409, -5.511, -15.529], [-2.368, 0.594, -13.079], [-4.152, -2.096, -12.781], [-6.773, -3.952, -12.782], [-10.507, -4.783, -12.346], [-6.243, -0.081, -11.216], [-7.78, -6.215, -10.215], [-4.816, -6.274, -10.306], [-3.478, -2.105, -10.273], [-8.903, -2.106, -10.301], [-4.182, -4.23, -8.722], [-8.333, -4.132, -8.654], [-8.183, -8.303, -8.635], [-4.375, -8.36, -8.66], [-10.445, -4.274, -7.305], [-6.243, -4.058, -7.29], [-10.455, -8.347, -7.431], [-2.094, -0.02, -7.107], [-10.441, -6.325, -5.928], [-6.263, -6.176, -5.896], [-6.26, -2.011, -5.922], [-2.092, -2.188, -5.886], [-8.351, -6.264, -4.326], [-4.176, -6.264, -4.326], [-4.176, -2.088, -4.326], [-8.351, -2.088, -4.326], [-8.351, -4.176, -2.748], [-4.176, -4.176, -2.748], [-4.176, 0.0, -2.748], [0.0, 0.0, -2.748], [-10.439, -4.176, -1.374], [-6.264, -4.176, -1.374], [-10.439, -8.351, -1.374], [-2.088, 0.0, -1.374], [-10.439, -6.264, 0.0], [-6.264, -6.264, 0.0], [-6.264, -2.088, 0.0], [-2.088, -2.088, 0.0], [-8.351, -6.264, 1.579], [-4.176, -6.264, 1.579], [-4.176, -2.088, 1.579], [-8.351, -2.088, 1.579], [-8.351, -4.176, 3.158], [-4.176, -4.176, 3.158], [-4.176, 0.0, 3.158], [0.0, 0.0, 3.158], [-10.439, -4.176, 4.531], [-6.264, -4.176, 4.531], [-10.439, -8.351, 4.531], [-2.088, 0.0, 4.531], [-10.44, -6.283, 5.916], [-6.261, -6.282, 5.92], [-6.267, -2.072, 5.906], [-2.085, -2.07, 5.907], [-4.176, -2.025, 7.476], [-8.351, -2.036, 7.491], [-4.173, -6.332, 7.508], [-8.353, -6.328, 7.502], [-4.169, -4.163, 8.938], [-8.355, -4.178, 8.961], [-8.352, -8.366, 9.197], [-8.349, -0.023, 9.211], [-6.251, -4.174, 10.263], [-2.097, -4.164, 10.284], [-6.252, -0.028, 10.636], [-2.096, -0.039, 10.622], [-6.262, -6.125, 11.765], [-10.439, -6.101, 11.806], [-6.247, -2.293, 11.861], [-2.105, -2.279, 11.887], [-8.315, -5.657, 13.354], [-4.209, -5.793, 13.427], [-8.345, -2.656, 13.49], [-4.184, -2.796, 13.504], [-10.25, -8.344, 14.624], [-2.334, -0.053, 15.009], [-10.349, -4.558, 15.943], [-6.423, -4.659, 16.264], [-8.593, -7.184, 17.789], [-7.51, -0.446, 18.274], [-10.293, -5.056, 19.88], [-3.993, -1.229, 20.328], [-6.535, -6.233, 20.691], [-12.39, -9.245, 22.608], [-12.824, -3.409, 23.913], [-9.258, -5.793, 23.876]]}}], "notes_on_the_results": {"notes": ["in cell 1 the two interfaces together are rich in the semiconductor's anions, as the search could choose among a face's endings and add atoms; a real contact with fewer to draw on could have another barrier", "at electron barriers under 0.19 eV the Fermi level is inside r²SCAN's own conduction band, whose electrons may hold the barrier up", "in its cell the two crystals have mixed, so the interface isn't abrupt: the barrier there is that of the mixed layer found, and not of the contact's own crystal and face, and the interface energy includes the heat of that reaction, as far as this thin cell and short search let it go", "the search could add or remove atoms at the chemical potentials given, as if from a reservoir, and the interface energy includes what that gained; had the two crystals been their only source, with pure elements left over or the alloy's proportions shifted, the same cells would give −0.57 J/m², or less if those elements reacted in turn", "along (001) this ordered alloy is a stack of pure planes, and the search tried only three of each face's four endings, so which parent compound's layer meets the contact, and a surplus of up to a plane, may come from that limit or from only a slight preference"]}, "run_times": ["structure search with the learned potential PET-MAD (86 atoms): 263 s on 16 vCPUs (Intel Xeon).", "r²SCAN relaxation in our DFT code (86 atoms): 81 s on 16 vCPUs (AMD EPYC).", "r²SCAN single point in our DFT code (86 atoms): 506 s on 16 vCPUs (AMD EPYC)."]}